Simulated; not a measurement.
{"formula": "Nb2CoPt9", "space_group": "P4/mmm", "property": "orbital make-up of the electronic states", "method": {"name": "r²SCAN, with Löwdin's projections of the states", "program": "our DFT code", "known_error": "In our tests on 61 crystals, our DFT code and VASP agreed within 0.05 eV on a centre and 1 point on a share nine times in ten, but another choice of orbitals often changes a share by 10 to 60% of itself, and typically moves a centre by 0.1 eV, or by 0.3 for an early metal's d and 0.7 for a metal's p."}, "notes": ["Our DFT code projects the states on free atoms' orbitals, made orthogonal by Löwdin's method, and our own script averages over energy, so counts and shares are approximate.", "A shell's centre is the mean energy of the middle 80% of its filled states, over all its element's atoms, and its marks are the means around their 10% and 90% points. Its count includes its share of the bonds, so a formally empty shell has one too.", "Energies are from the Fermi level, and states are counted down to −12 eV, or −17 for Nb 4d. A shell may have gaps between its marks, so its centre is a mean and needn't be a level. Weight in a distant band can pull a mark far out, and the centre too.", "Densities of states are of both spins, and are converged to about 5%, except beside narrow peaks and in dips. Those at the Fermi level are averaged over about 0.1 eV, so beside a steep edge they take in its tail.", "The rest of the states lies in shells that aren't named, such as most elements' outer s, or in no orbital, as between the atoms. Most metals' empty p shells aren't projected on, so their neighbours' counts and shares take in part of that weight.", "These states are calculated without spin–orbit coupling, which would split Pt 5d.", "The remaining notes are on the crystal's structure and ground state.", "r²SCAN puts the magnetic metals Cr, Fe and Co too low in energy beside many of their compounds, so one that has been made can seem unstable, most of all where that element is among its competing phases.", "r²SCAN can give a metal moments that are too large, or that the real one lacks, and can choose the wrong order."], "caution": "The crystal's structure or ground state is in some doubt; see the notes after the results.", "structure": {"cell": {"a": 3.961, "c": 11.716}, "sites": [["Nb", "2g", 0, 0, 0.3236], ["Co", "1a", 0, 0, 0], ["Pt", "1c", 0.5, 0.5, 0], ["Pt", "2e", 0, 0.5, 0.5], ["Pt", "2h", 0.5, 0.5, 0.334], ["Pt", "4i", 0, 0.5, 0.1662]], "relaxed_in": "r²SCAN", "starting_structure": "a calculated one from the Alexandria database"}, "values": {"filled_shells": {"Nb 4d": {"electrons_per_atom": 4.1, "centre_eV": -4.1, "lower_mark_eV": -6.9, "upper_mark_eV": -1.1}, "Co 3d": {"electrons_per_atom": 7.6, "centre_eV": -2.57, "lower_mark_eV": -5.0, "upper_mark_eV": -0.5}, "Pt 5d": {"electrons_per_atom": 8.9, "centre_eV": -3.97, "lower_mark_eV": -6.4, "upper_mark_eV": -1.3}}, "states_at_the_fermi_level_per_eV_per_atom": 0.35, "mean_states_per_eV_per_atom_in_ranges_from_the_fermi_level": {"−1.5 to 0 eV": 0.77, "−0.3 to 0 eV": 0.58, "0 to 0.3 eV": 0.25, "0 to 1.5 eV": 0.9}, "shares_at_the_fermi_level_percent": {"Pt 5d": 61, "Co 3d": 18, "Nb 4d": 14, "the rest": 8}, "states_at_the_fermi_level_per_eV_per_atom_of_its_element": {"Nb 4d": 0.29, "Co 3d": 0.74, "Pt 5d": 0.28}}, "ground_state": {"method": "r²SCAN", "program": "our DFT code", "energy_above_hull_meV_per_atom": 16, "magnetic_order": "ferrimagnetic"}, "notes_on_the_results": {"notes": ["Within 1.5 eV of the Fermi level the density of states, per eV and atom and averaged over about 0.1 eV, is highest (1.43) at +0.70 eV. Within 1.5 eV of the Fermi level it is lowest (0.22) at +0.15 eV.", "The remaining notes are on the crystal's structure and ground state.", "In its magnetic order, a distortion shifts atoms by up to 0.04 Å, which is averaged out in the structure that is given."]}, "run_times": {"this_property": ["Our DFT code, r²SCAN single point with density of states, with its SCF unconverged (24 atoms, 135 k-points, 918-point k-mesh for the density of states, spin-polarised): 7.7 min on 16 vCPUs (Intel Xeon).", "Our DFT code, r²SCAN single point with density of states (24 atoms, 135 k-points, 918-point k-mesh for the density of states, spin-polarised): 9.9 min on 32 vCPUs (Intel Xeon).", "Together these used 7.4 vCPU-hours."]}}